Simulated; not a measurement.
{"series": "Al (in place of Si) paired with another guest in NiSi", "what_changes": "the other guest", "about": "These values are gathered from the members' own records, and the series may have further members that aren't given here. A pair of members is compared in the methods that have both. The methods disagree on it if two put it in opposite orders, each by more than any stated margin, and it's otherwise too close to tell if one is within that margin. Signs are counted likewise. A percentage is null where the mean size is within the margin. Agreement between methods doesn't show that they're right.", "quantities": [{"quantity": "the greatest binding energy among the forms calculated, positive where the two attract, in eV", "methods_and_checks": ["Plane-wave PAW DFT in VASP 6.6.1, at 0 K and with no zero-point energy, in one periodic supercell of the ideal crystal. The learned potential PET-MAD proposed starts, and r²SCAN relaxed them. PBEsol and RPBE are single points on those structures, scaled to each one's own volume, and might themselves prefer others. All three share r²SCAN's corrections for a denser k-mesh and for elastic images. Against five measured pairs of substitutional metals in Cu and Ag, r²SCAN's mean error is 0.03 eV (29%), and it missed our mark on their differences, so close members may be out of order. It binds six measured pairs with interstitial guests in Nb and Ta 8 to 80% too weakly, which met our mark for two interstitials, and missed it for an interstitial with a substitutional guest. Compounds haven't been checked. In three tests in Al and Cu, a larger cell moved r²SCAN's values by 0.001 to 0.08 eV (2 to 60%)."], "members": [{"member": "Al (in place of Si)", "note": "r²SCAN's are 2.98 Å apart.", "r²SCAN": 0.013, "PBEsol": 0.008, "RPBE": 0.014}, {"member": "C (off-centre in a vacancy of Ni)", "note": "r²SCAN's are 2.17 Å apart. Its own record lists doubts.", "r²SCAN": 0.29, "PBEsol": 0.259, "RPBE": 0.257}, {"member": "N (off-centre in a vacancy of Ni)", "note": "r²SCAN's are 1.90 Å apart. Its own record lists doubts.", "r²SCAN": 0.412, "PBEsol": 0.375, "RPBE": 0.377}, {"member": "O (off-centre in a vacancy of Ni)", "note": "r²SCAN's are 1.85 Å apart. Its own record lists doubts.", "r²SCAN": 0.671, "PBEsol": 0.589, "RPBE": 0.6}], "agreement": {"margin": 0.02, "all methods": {"on_each_member's_sign": {"agree": 3, "disagree": 0, "too_close_to_tell": 1}, "on_each_pair's_order": {"agree": 6, "disagree": 0}}, "PBEsol against r²SCAN": {"on_each_member's_sign": {"agree": 3, "disagree": 0, "too_close_to_tell": 1}, "on_each_pair's_order": {"agree": 6, "disagree": 0}, "mean_difference": -0.0388, "mean_absolute_difference_as_percent_of_the_mean_size": 11.2, "mean_absolute_difference_in_changes_between_members_as_percent_of_their_mean_size": 11.3}, "RPBE against r²SCAN": {"on_each_member's_sign": {"agree": 3, "disagree": 0, "too_close_to_tell": 1}, "on_each_pair's_order": {"agree": 6, "disagree": 0}, "mean_difference": -0.0345, "mean_absolute_difference_as_percent_of_the_mean_size": 10.1, "mean_absolute_difference_in_changes_between_members_as_percent_of_their_mean_size": 10.4}}}, {"quantity": "the binding energy of the closest form calculated (r²SCAN's lowest of any within 0.15 Å of the least distance), positive where the two attract, in eV", "methods_and_checks": ["Plane-wave PAW DFT in VASP 6.6.1, at 0 K and with no zero-point energy, in one periodic supercell of the ideal crystal. The learned potential PET-MAD proposed starts, and r²SCAN relaxed them. PBEsol and RPBE are single points on those structures, scaled to each one's own volume, and might themselves prefer others. All three share r²SCAN's corrections for a denser k-mesh and for elastic images. Against five measured pairs of substitutional metals in Cu and Ag, r²SCAN's mean error is 0.03 eV (29%), and it missed our mark on their differences, so close members may be out of order. It binds six measured pairs with interstitial guests in Nb and Ta 8 to 80% too weakly, which met our mark for two interstitials, and missed it for an interstitial with a substitutional guest. Compounds haven't been checked. In three tests in Al and Cu, a larger cell moved r²SCAN's values by 0.001 to 0.08 eV (2 to 60%)."], "members": [{"member": "Al (in place of Si)", "note": "r²SCAN's are 2.72 Å apart.", "r²SCAN": -0.061, "PBEsol": -0.052, "RPBE": -0.05}, {"member": "C (off-centre in a vacancy of Ni)", "note": "r²SCAN's are 2.02 Å apart. Its own record lists doubts.", "r²SCAN": 0.242, "PBEsol": 0.239, "RPBE": 0.224}, {"member": "N (off-centre in a vacancy of Ni)", "note": "r²SCAN's are 1.90 Å apart. Its own record lists doubts.", "r²SCAN": 0.412, "PBEsol": 0.375, "RPBE": 0.377}, {"member": "O (off-centre in a vacancy of Ni)", "note": "r²SCAN's are 1.85 Å apart. Its own record lists doubts.", "r²SCAN": 0.671, "PBEsol": 0.589, "RPBE": 0.6}], "agreement": {"margin": 0.02, "all methods": {"on_each_member's_sign": {"agree": 4, "disagree": 0}, "on_each_pair's_order": {"agree": 6, "disagree": 0}}, "PBEsol against r²SCAN": {"on_each_member's_sign": {"agree": 4, "disagree": 0}, "on_each_pair's_order": {"agree": 6, "disagree": 0}, "mean_difference": -0.0283, "mean_absolute_difference_as_percent_of_the_mean_size": 9.5, "mean_absolute_difference_in_changes_between_members_as_percent_of_their_mean_size": 13.0}, "RPBE against r²SCAN": {"on_each_member's_sign": {"agree": 4, "disagree": 0}, "on_each_pair's_order": {"agree": 6, "disagree": 0}, "mean_difference": -0.0283, "mean_absolute_difference_as_percent_of_the_mean_size": 9.7, "mean_absolute_difference_in_changes_between_members_as_percent_of_their_mean_size": 11.1}}}]}